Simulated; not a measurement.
{"formula": "C16H22Cl2N2O6PdS2", "space_group": "P-1", "property": "relaxed structure and formation energy", "method": {"name": "r²SCAN+rVV10", "program": "dft", "known_error": "On molecular and organic crystals with hydrogen in our tests, none with a Hubbard U, it put 14 formation energies 0.1 eV per atom below their measured enthalpies, and made volumes 5% too small, on average. Its competing phases and elements may have used any of our builds. Put on one zero, their energies agreed within 0.13 meV per atom in nine of ten, but about one magnetic run in fifty ended in another state."}, "notes": ["The hull is built from a list of measured and predicted phases of these elements, in the same method. Most of those were relaxed by a learned potential and then loosely by DFT, which in a few left the potential's cell as it was.", "In our tests the cohesive energies of 22 transition metals missed by 0.4 eV per atom on average, and a compound carries its elements' errors in proportion.", "The formation energy leaves out zero-point energy, which matters with so much hydrogen.", "The cohesive energy is relative to free atoms, and not to free molecules.", "An organic compound can lie far above the hull and still keep, since its bonds change only over high barriers.", "The groups are judged by their atoms' distances, and leave out bonds to metals.", "A label such as H1 counts that element's sites, in the structure's order.", "Our list of phases has no other structure of this formula, so none was compared.", "In a crystal of molecules, the gap in r²SCAN+rVV10 was typically 35 to 45% narrower than by G₀W₀ in our tests."], "values": {"formation_energy_eV_per_atom": -0.343, "energy_above_hull_meV_per_atom": 232, "cohesive_energy_eV_per_atom": 4.55, "band_gap_eV": 2.7, "gap_is_direct": false, "least_direct_gap_eV": 2.74, "density_g_per_cm3": 1.79, "volume_Å3_per_atom": 10.56, "magnetic_order": "none", "covalent_groups_of_non_metals_per_formula_unit": {"C6H5NO2": 2, "C2H6OS": 2}, "dimensions_of_bonding": 0, "is_polar": false, "nearest_neighbours_Å": {"H–O": 1.04, "H–C": 1.08, "C–O": 1.22, "N–C": 1.34, "C–C": 1.38, "O–S": 1.53, "N–Pd": 2.02, "Pd–Cl": 2.31}, "neighbours": {"N": "2 C at 1.34 and 1.35 Å (119° apart) and 1 Pd at 2.02 Å", "H1, H3, H4, H5, H6, H7, H8, H9, H10 and H11": "1 C at 1.08 to 1.09 Å", "H2": "1 O at 1.04 Å, facing 1 O at 1.48 Å (O–H···O 178°)", "Pd": "2 N at 2.02 Å (180° apart) and 2 Cl at 2.31 Å [PdN₂Cl₂ square]", "C1": "2 O at 1.22 and 1.32 Å (125° apart) and 1 C at 1.49 Å", "C2 and C6": "1 H at 1.08 Å, 1 N at 1.34 to 1.35 Å and 1 C at 1.38 to 1.39 Å (N–C–C 122°)", "C3": "3 C (2 at 1.39 and 1 at 1.49 Å)", "C4 and C5": "3 H at 1.09 Å and 1 S at 1.79 Å", "C7 and C8": "1 H at 1.08 Å and 2 C at 1.38 to 1.39 Å (C–C–C 119°)", "O1": "1 H at 1.48 Å (bonded to another atom) and 1 S at 1.53 Å", "O2": "1 C at 1.22 Å", "O3": "1 H at 1.04 Å and 1 C at 1.32 Å", "S": "1 O at 1.53 Å and 2 C at 1.79 Å", "Cl": "1 Pd at 2.31 Å"}, "lowest_mixture_of_other_formulas": [{"formula": "H2O", "space_group": "R-3", "share_of_atoms": 0.353, "formation_energy_eV_per_atom": -1.067, "structure_is_from": "the Materials Project"}, {"formula": "C", "share_of_atoms": 0.304}, {"formula": "NH4Cl", "space_group": "P-43m", "share_of_atoms": 0.235, "formation_energy_eV_per_atom": -0.706, "structure_is_from": "the Materials Project"}, {"formula": "PdS2", "space_group": "Pbca", "share_of_atoms": 0.059, "formation_energy_eV_per_atom": -0.343, "structure_is_from": "the Materials Project"}, {"formula": "CH4", "space_group": "I-43m", "share_of_atoms": 0.049, "formation_energy_eV_per_atom": -0.258, "structure_is_from": "the Materials Project"}], "energy_above_that_mixture_meV_per_atom": 232}, "structure": {"cell": {"a": 4.607, "b": 9.832, "c": 12.41, "alpha": 105.46, "beta": 94.81, "gamma": 92.29}, "sites": [["N", "2i", 0.1899, 0.9955, 0.8582], ["H", "2i", 0.1003, 0.1647, 0.2401], ["H", "2i", 0.0932, 0.7462, 0.394], ["H", "2i", 0.2985, 0.6351, 0.7284], ["H", "2i", 0.27, 0.8321, 0.227], ["H", "2i", 0.3548, 0.553, 0.8941], ["H", "2i", 0.3249, 0.531, 0.5866], ["H", "2i", 0.384, 0.3732, 0.8982], ["H", "2i", 0.3061, 0.53, 0.1303], ["H", "2i", 0.3544, 0.4247, 0.3162], ["H", "2i", 0.4769, 0.9896, 0.4128], ["H", "2i", 0.4993, 0.154, 0.9438], ["Pd", "1a", 0, 0, 0], ["C", "2i", 0.0591, 0.8101, 0.5535], ["C", "2i", 0.0813, 0.9082, 0.7595], ["C", "2i", 0.1947, 0.9106, 0.6598], ["C", "2i", 0.4102, 0.5513, 0.6743], ["C", "2i", 0.4565, 0.4545, 0.8596], ["C", "2i", 0.42, 0.0859, 0.8621], ["C", "2i", 0.43, 0.0053, 0.6632], ["C", "2i", 0.4548, 0.9068, 0.2339], ["O", "2i", 0.0101, 0.3692, 0.7079], ["O", "2i", 0.1366, 0.2777, 0.4474], ["O", "2i", 0.1738, 0.8268, 0.4639], ["S", "2i", 0.3428, 0.3912, 0.7128], ["Cl", "2i", 0.0283, 0.2447, 0.0479]], "relaxed_in": "r²SCAN+rVV10", "before_relaxation": {"source": "a measured one from the Crystallography Open Database", "space_group": "P-1", "cell": {"a": 4.772, "b": 10.139, "c": 12.788, "alpha": 107.35, "beta": 90.55, "gamma": 96.33}, "sites": [["N", "2i", 0.1911, 0.9965, 0.8592], ["H", "2i", 0.07, 0.1551, 0.2387], ["H", "2i", 0.1022, 0.7677, 0.4182], ["H", "2i", 0.284, 0.6105, 0.7179], ["H", "2i", 0.2888, 0.8465, 0.2326], ["H", "2i", 0.2978, 0.5277, 0.889], ["H", "2i", 0.3659, 0.525, 0.6008], ["H", "2i", 0.3887, 0.3838, 0.8893], ["H", "2i", 0.3893, 0.5024, 0.1325], ["H", "2i", 0.4031, 0.4198, 0.3034], ["H", "2i", 0.4768, 0.9956, 0.3995], ["H", "2i", 0.4988, 0.1461, 0.9262], ["Pd", "1a", 0, 0, 0], ["C", "2i", 0.0668, 0.8089, 0.5609], ["C", "2i", 0.0867, 0.9086, 0.7623], ["C", "2i", 0.2035, 0.9096, 0.6644], ["C", "2i", 0.4025, 0.5437, 0.6781], ["C", "2i", 0.4169, 0.4574, 0.8562], ["C", "2i", 0.423, 0.0859, 0.8596], ["C", "2i", 0.4403, 0.0022, 0.6656], ["C", "2i", 0.4486, 0.9091, 0.2354], ["O", "2i", 0.0143, 0.3552, 0.7055], ["O", "2i", 0.1302, 0.2747, 0.4391], ["O", "2i", 0.1833, 0.8247, 0.4726], ["S", "2i", 0.3306, 0.3894, 0.713], ["Cl", "2i", 0.0201, 0.2381, 0.046]]}}, "measured": ["The calculation began from the structure of COD 4318554 (Inorganic Chemistry, 2002, doi:10.1021/ic020239b)."], "notes_on_the_results": {"notes": ["DFT reaches this structure both by itself and after a learned potential has taken the relaxation's first steps. No distortion of lower symmetry was looked for, except any that an order of spins or orbitals brings, so the crystal may be unstable against one.", "Its volume ends 8% smaller than in the measured structure from which it began. The calculation leaves out thermal and zero-point expansion.", "The strongest bonds, judged by their lengths, form separate PdC₁₂O₄N₂H₁₀Cl₂ and C₂H₆OS groups, and the shortest contact between those is H–O at 1.48 Å. Between atoms other than H it is O–O at 2.52 Å.", "The formation energy is relative to N₂ molecules, H₂ molecules, fcc Pd (ferromagnetic in r²SCAN+rVV10, unlike the real metal; the moments lower that metal by about 10 meV per Pd atom), graphite, O₂ molecules, orthorhombic S₈ and Cl₂ molecules.", "No moments survive from a start with parallel spins.", "The band gap is indirect, from the zone-boundary point k = (0.5, 0, 0) to the zone-boundary point k = (0, 0, 0.5). The least direct gap lies at the zone-boundary point k = (0, 0, 0.5). Here k is in the reciprocal axes of the conventional cell."]}, "run_times": {"relaxation_and_ground_state": ["The learned potential PET-MAD, first guess at the structure, which DFT may not use (51 atoms): 27 s on 4 vCPUs (AMD EPYC).", "r²SCAN+rVV10 single point, 2 runs (51 atoms, spin-polarised): 17 s (24 k-points) and 18 s (20 k-points) on 16 vCPUs (AMD EPYC).", "r²SCAN+rVV10 relaxation, 5 runs (51 atoms): from 9 s (16 k-points, 2 steps) to 46 s (24 k-points, 15 steps) on 16 vCPUs (AMD EPYC), summing to 2.0 min.", "r²SCAN+rVV10 single point with band energies, 3 runs (51 atoms, 20 k-points): from 13 s (bands at 15 k-points) to 29 s (bands at 99 k-points) on 16 vCPUs (AMD EPYC), summing to 61 s.", "Together these used 59 vCPU-minutes."]}}